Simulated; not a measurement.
{"formula": "Ag", "space_group": "Fm-3m", "property": "dilute substitutional solute", "of": {"solute": "Al"}, "method": {"name": "r²SCAN supercell, relaxed in a fixed cell and corrected for its strain", "program": "dft", "known_error": "In pure non-magnetic metals, plain r²SCAN missed 22 measured heats of solution by 0.13 eV on average and up to 0.5, 32 changes of volume by 0.6 Å³ and up to 3.8, with transition metals' the worst, and 18 bindings with a vacancy by 0.07 eV and up to 0.2, and all three heats at saturation were 0.3 to 0.7 eV too high."}, "notes": ["One atom of Al took the place of one of Ag in a supercell of 48 atoms that repeats every 10.1 Å, and the atoms were relaxed in the fixed cell.", "No site between the atoms was calculated. Each relaxation kept its starting symmetry, so a lower form with less would have been missed. Zero-point motion and the entropy of vibrations are left out."], "values": {"replaces": "Ag", "heat_of_solution_from_its_element_eV": -0.14, "heat_of_solution_at_saturation_eV": 0.17, "change_of_volume_Å3_per_solute_atom": -2.4, "strongest_binding_with_a_neighbouring_vacancy_eV": 0.01}, "structure": {"cell": {"a": 4.105}, "sites": [["Ag", "4a", 0, 0, 0]], "relaxed_in": "r²SCAN", "starting_structure": "a measured one from the Crystallography Open Database"}, "ground_state": {"method": "r²SCAN", "program": "dft", "energy_above_hull_meV_per_atom": 0, "magnetic_order": "none"}, "notes_on_the_results": {"notes": ["Its heat of solution is −0.14 eV, counted from fcc Al (space group Fm-3m), so dissolving it gives off heat. At saturation the heat is 0.17 eV, with a chemical potential, counted from the element at 0 K, of −0.31 eV for Al, in equilibrium with solid Ag₄Al (structure by analogy). That heat depends on how stable solid Ag₄Al really is, for which only a predicted structure was used. The higher that is, the less dissolves.", "Relaxing moves the nearest atoms: 12 Ag by 0.03 Å inwards on average. By the cell's stress and the host's bulk modulus, each atom of Al would shrink the crystal by 2.4 Å³, or 14% of a mean atom's volume. No moment was put on the solute.", "Its binding energy with a vacancy of Ag at 2.90 Å is 0.01 eV, which is too little to tell from none. There the Al moves 0.01 Å towards the empty site. That is counted from the solute and the vacancy in cells of their own, with every cell corrected for its strain."]}, "run_times": {"this_property": ["Choice of a supercell: 3 s on 16 vCPUs (AMD EPYC).", "r²SCAN single point, 3 runs (1 atom, 8,640 k-points): 38 to 40 s each on 4 vCPUs (AMD EPYC), summing to 2.0 min.", "r²SCAN single point, 6 runs: from 64 s (48 atoms, 3×3×3 k-mesh, spin-polarised) to 4.8 min (47 atoms, 180 k-points) on 16 vCPUs (AMD EPYC), summing to 14 min.", "r²SCAN relaxation in a fixed cell, 6 runs (3×3×3 k-mesh): from 33 s to 1.9 min (both of those: 48 atoms, 3 steps) on 16 vCPUs (AMD EPYC), summing to 6.7 min.", "Together these used 5.7 vCPU-hours.", "Its runs, timed or not, include those on the perfect crystal, but not any shared ones behind its elements' energies and its competing phases."]}}